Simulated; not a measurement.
{"formula": "CoRhIO6", "space_group": "P-31c", "property": "orbital make-up of the electronic states", "method": {"name": "r²SCAN, with Löwdin's projections of the states", "program": "our DFT code", "known_error": "In our tests on 61 crystals, our DFT code and VASP agreed within 0.05 eV on a centre and 1 point on a share nine times in ten, but another choice of orbitals often changes a share by 10 to 60% of itself, and typically moves a centre by 0.1 eV, or by 0.3 for an early metal's d and 0.7 for a metal's p."}, "notes": ["Our DFT code projects the states on free atoms' orbitals, made orthogonal by Löwdin's method, and our own script averages over energy, so counts and shares are approximate.", "A shell's centre is the mean energy of the middle 80% of its filled states, over all its element's atoms, and its marks are the means around their 10% and 90% points. Its count includes its share of the bonds, so a formally empty shell has one too.", "What a shell has below the lowest energy that is counted, as in the 2s bands of N, O and F, is left out, so its count can be short.", "Energies are from the valence-band top, and states are counted down to −12 eV. A shell may have gaps between its marks, so its centre is a mean and needn't be a level. Weight in a distant band can pull a mark far out, and the centre too.", "The shares of the highest filled and the lowest empty state are means over any states that are degenerate with them. Those within 0.3 eV can differ, since a flatter band nearby can outweigh that state.", "The rest of the states lies in shells that aren't named, such as most elements' outer s, or in no orbital, as between the atoms. At the lowest empty state it is so large that the named shells are a poor description. Most metals' empty p shells aren't projected on, so their neighbours' counts and shares take in part of that weight.", "These states are calculated without spin–orbit coupling, which would split I 5p.", "The remaining notes are on the crystal's structure and ground state.", "r²SCAN can choose the wrong magnetic order, or give one to a crystal that really has none."], "caution": "The crystal's structure or ground state is in some doubt; see the notes after the results.", "values": {"filled_shells": {"Co 3d": {"electrons_per_atom": 7.2, "centre_eV": -2.17, "lower_mark_eV": -5.1, "upper_mark_eV": -0.2}, "Rh 4d": {"electrons_per_atom": 7.2, "centre_eV": -2.54, "lower_mark_eV": -6.5, "upper_mark_eV": -0.3}, "I 5p": {"electrons_per_atom": 1.5, "centre_eV": -7.9, "lower_mark_eV": -8.5, "upper_mark_eV": -4.5}, "O 2p": {"electrons_per_atom": 4.8, "centre_eV": -4.29, "lower_mark_eV": -7.4, "upper_mark_eV": -1.5}}, "shares_within_0.3_eV_of_the_valence_band_top_percent": {"Co 3d": 45, "O 2p": 27, "Rh 4d": 26, "I 5p": 1, "the rest": 1}, "shares_within_0.3_eV_of_the_conduction_band_bottom_percent": {"O 2p": 38, "Co 3d": 23, "Rh 4d": 6, "the rest": 32}, "shares_of_the_highest_filled_state_percent": {"O 2p": 35, "Co 3d": 33, "Rh 4d": 31, "I 5p": 1, "the rest": 1}, "shares_of_the_lowest_empty_state_percent": {"O 2p": 38, "Co 3d": 14, "Rh 4d": 7, "the rest": 40}}, "structure": {"cell": {"a": 5.1, "c": 8.803}, "sites": [["Co", "2b", 0, 0, 0], ["Rh", "2c", "1/3", "2/3", 0.25], ["I", "2d", "2/3", "1/3", 0.25], ["O", "12i", 0.0137, 0.3548, 0.6308]], "relaxed_in": "r²SCAN", "starting_structure": "a calculated one from the Alexandria database"}, "ground_state": {"method": "r²SCAN", "program": "our DFT code", "energy_above_hull_meV_per_atom": 109, "magnetic_order": "antiferromagnetic"}, "notes_on_the_results": {"notes": ["The remaining notes are on the crystal's structure and ground state.", "Without a U, the gap in r²SCAN of a compound with moments on an open d shell can be several times too narrow."]}, "run_times": {"this_property": ["Our DFT code, r²SCAN single point with density of states (18 atoms, 108 k-points, 1,183-point k-mesh for the density of states, spin-polarised): 79 s on 16 vCPUs (Intel Xeon)."]}}